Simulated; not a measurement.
{"material": "amorphous SiO₂/largely crystalline HfO₂ with an oxide layer of 50% B and 50% Pa, at 3.6×10¹⁴ cations/cm²", "family": "thinner and thicker dipole layers between amorphous silica and largely crystalline hafnia", "design": {"dopant": "Pa", "codopant": "B", "share": 50, "cations": 4}, "added_cations_1e14_per_cm2": {"B": 1.81, "Pa": 1.81}, "method": "Learned potentials made this structure. NEP89 quenched the two films, and PET-MAD relaxed them, and then, with every mass set to 25 u, melted the middle of the stack at 5000 K, held it at 3200 K for 4.5 ps, cooled it to 1400 K in 9 ps and then to 100 K, and relaxed it. r²SCAN at 500 eV (PAW, Γ point, dipole correction) then relaxed it for up to 12 steps, towards 0.12 eV/Å. Atoms tagged 0 stayed where the potentials put them, and those tagged 2 moved as one body. The undoped stacks' and crystalline oxides' values were calculated beforehand in the DFT code, with the same PAW files. A threshold shift is the vacuum step of a blank, which is the same stack with a layer of HfO₂, less this stack's. The blank's layer has as many cations as this one. What HSE06 adds to the blank is taken from a blank with eight. No cell was tested for whether bonds still join the silica to the hafnia.", "check_against_measurements": "At this dose the method failed its check. With La, Al and Y, mean shifts from the blank were 0.165 V off, where predicting no shift gives 0.166, though the three came out in the measured order. From the stack with no layer, which wasn't the check's zero, they were 0.05 V off. The measured values were interpolated or scaled from other doses, and the other elements and quantities are unchecked at this one. No measured shift was compared for B. No measured shift was compared for Pa.", "limits": "There is no silicon channel, gate metal or fixed charge, and the layer was put at the interface by hand. The potentials have no explicit long-range electrostatics. PET-MAD's energies favour large dipoles more than r²SCAN's do, so it probably exaggerates differences between layers. The slab's free faces can set its gap. The melt's height is fixed by an assumed volume for each oxide, which the added thickness mostly repeats.", "note": "This is one small glass. Its step scatters from glass to glass by 0.6 to 1.2 V, depending on the layer, so only the mean of many is a prediction. A state's shares are as the DFT code divides it among the atoms, and another division would give other shares.", "zero_of_the_shifts": "The blank only adds HfO₂ to HfO₂, which should shift nothing, yet its vacuum step lies 0.21 ± 0.05 V from that of the stack with no layer, for an unknown cause. So the zero of these shifts is unsure by about that much, and those from the blank were mostly more negative than the measured ones.", "threshold_shift_of_all_cells_V": {"mean": -0.231, "standard_error": 0.065, "cells": 126, "mean_from_the_stack_with_no_layer": -0.014}, "r2SCAN": {"vacuum_step_hafnia_less_silica_eV": -1.472, "slab_gap_eV": 3.41, "highest_filled_state_shares": {"Si": 0.01, "O": 0.83, "Hf": 0.01, "Pa": 0.14, "B": 0.01}, "lowest_empty_state_shares": {"Si": 0.0, "O": 0.11, "Hf": 0.03, "Pa": 0.85, "B": 0.0}, "threshold_shift_V": 0.805, "largest_force_left_eV_per_angstrom": 0.102, "dopants": {"B": {"effective_coordination_number": 2.93, "oxygen_bond_angstrom": 1.372, "share_of_its_oxygens_on_Si": 0.33, "share_of_its_oxygens_on_Hf": 0.5}, "Pa": {"effective_coordination_number": 4.55, "oxygen_bond_angstrom": 2.122, "share_of_its_oxygens_on_Si": 0.44, "share_of_its_oxygens_on_Hf": 0.44}}, "Si_O_Si_bridges": 42, "oxygens_on_one_Si": 12, "O_O_bonds": 0}, "structure_from_the_learned_potentials": {"cell_angstrom": [10.5, 10.5, 28.0], "elements": "Si O Si O O O O O O Si O O Si O O O Si O O O Si O O O Si O O O O O Si O Si Si Si Si Si Si O O O O O Si Si O O O Si O O Si O Si Si O O Si O Si O O O O Si O O O O O Si O O O O Hf O O O O Hf O O Hf O Hf Hf O O O O O Hf O Hf O Hf O Hf Hf Hf O Hf O Hf O Hf O Hf O O Hf O O Hf O Hf O O O O O O Hf Hf Hf Hf O O O O Hf O O O O O O O O O Hf O O O O Pa O Pa B O B O O O O", "tags": "110101100111101110000000111110101111000111001001001010011001101110010001122221121222121211112112111212122211222112112211121112211222222211112212111111111111", "positions_angstrom": [[9.079, 3.519, 12.982], [10.224, 9.751, 14.423], [9.562, 9.841, 6.608], [0.266, 8.439, 12.148], [8.583, 8.67, 6.0], [9.966, 3.825, 11.656], [0.994, 2.503, 15.116], [3.155, 3.699, 8.163], [9.185, 4.072, 5.904], [2.547, 6.448, 10.874], [1.817, 4.9, 14.569], [1.085, 9.88, 9.937], [7.785, 8.379, 9.769], [2.905, 9.26, 7.896], [3.584, 9.402, 10.533], [6.08, 3.04, 10.41], [2.407, 9.052, 9.471], [1.441, 1.63, 7.599], [7.373, 2.01, 6.083], [2.531, 6.176, 7.613], [7.741, 3.559, 6.534], [5.068, 5.57, 7.893], [2.299, 7.861, 5.673], [6.284, 1.317, 8.354], [2.032, 3.33, 14.196], [1.365, 3.076, 9.94], [9.408, 8.392, 9.867], [3.499, 2.656, 14.643], [7.858, 9.222, 12.848], [8.574, 0.166, 7.625], [6.792, 8.062, 12.423], [7.752, 3.458, 8.19], [3.797, 8.843, 12.063], [7.041, 2.472, 9.231], [6.414, 2.716, 11.982], [8.05, 0.535, 10.931], [7.122, 0.737, 7.098], [2.515, 6.272, 5.996], [0.587, 4.054, 7.619], [3.094, 9.663, 13.25], [7.04, 1.167, 12.095], [3.624, 5.581, 10.02], [2.121, 0.061, 5.695], [1.067, 1.28, 6.03], [10.471, 8.315, 13.748], [4.037, 5.784, 5.519], [10.129, 0.573, 5.696], [1.952, 7.526, 9.823], [3.575, 5.255, 8.448], [0.416, 9.106, 7.12], [7.515, 3.723, 12.576], [7.108, 8.424, 6.699], [9.364, 1.97, 13.346], [5.492, 5.781, 6.333], [1.964, 9.177, 6.57], [7.266, 9.88, 10.129], [5.374, 8.816, 12.302], [1.657, 3.068, 8.335], [7.347, 8.009, 8.259], [1.048, 3.817, 11.358], [7.179, 7.435, 10.946], [6.373, 9.893, 6.54], [3.236, 7.264, 12.112], [1.443, 5.399, 11.361], [10.36, 9.294, 10.831], [0.985, 2.749, 5.321], [1.237, 5.369, 5.448], [8.302, 1.817, 9.991], [6.233, 7.219, 6.067], [6.572, 4.59, 6.007], [0.334, 4.105, 6.018], [6.736, 6.96, 13.6], [9.359, 1.476, 17.076], [2.408, 8.14, 20.859], [0.645, 3.206, 22.674], [4.157, 7.026, 21.145], [5.902, 5.619, 20.66], [0.624, 9.568, 18.414], [4.042, 1.565, 19.086], [7.661, 0.399, 22.61], [5.982, 10.499, 18.615], [4.153, 3.21, 22.672], [0.651, 0.397, 22.616], [4.15, 1.775, 21.147], [9.065, 6.63, 16.631], [0.657, 7.023, 21.152], [0.683, 2.557, 17.062], [7.648, 3.209, 22.67], [7.594, 1.558, 19.016], [9.538, 0.093, 11.358], [9.286, 7.277, 14.257], [0.647, 6.343, 19.022], [9.399, 4.359, 22.247], [10.224, 4.362, 17.037], [4.063, 2.727, 17.442], [2.395, 0.362, 20.662], [7.5, 7.428, 15.35], [4.433, 4.295, 18.636], [9.422, 0.087, 18.586], [2.399, 4.358, 22.247], [2.385, 0.009, 18.562], [5.9, 2.89, 20.852], [10.474, 5.751, 15.29], [4.149, 5.65, 22.613], [0.647, 1.772, 21.145], [4.163, 8.458, 22.674], [7.459, 2.56, 17.172], [0.71, 1.6, 18.978], [5.902, 4.36, 22.241], [7.656, 8.459, 22.671], [5.907, 8.142, 20.85], [5.976, 5.634, 18.571], [1.142, 7.297, 14.306], [9.4, 5.619, 20.666], [9.287, 5.689, 18.412], [4.632, 8.117, 15.171], [9.41, 9.611, 22.243], [9.41, 8.14, 20.858], [4.377, 5.362, 15.194], [7.372, 9.355, 15.565], [7.628, 6.774, 19.051], [0.661, 8.455, 22.679], [5.144, 0.99, 14.403], [2.548, 5.592, 18.517], [3.009, 6.876, 15.117], [7.652, 1.775, 21.141], [5.91, 9.608, 22.242], [5.758, 1.391, 17.178], [2.356, 8.9, 15.94], [5.904, 0.366, 20.66], [7.648, 5.651, 22.619], [7.656, 7.026, 21.146], [4.153, 0.399, 22.615], [2.398, 2.887, 20.862], [9.405, 0.365, 20.655], [2.393, 5.614, 20.664], [7.592, 2.052, 15.262], [6.246, 6.102, 16.5], [4.211, 6.764, 18.981], [2.549, 1.207, 16.941], [0.651, 5.648, 22.624], [2.408, 9.608, 22.247], [7.704, 9.563, 18.372], [9.399, 2.893, 20.853], [2.108, 6.375, 16.762], [2.256, 3.729, 17.658], [8.315, 0.374, 14.286], [1.85, 3.106, 12.591], [3.795, 10.028, 15.339], [5.437, 5.072, 15.922], [5.693, 3.791, 16.41], [4.603, 2.149, 13.943], [7.661, 4.311, 18.247], [4.207, 9.676, 18.023], [5.048, 2.797, 12.83], [9.446, 4.537, 14.187]]}, "structure_after_r2SCAN": {"cell_angstrom": [10.5, 10.5, 28.0], "elements": "Si O Si O O O O O O Si O O Si O O O Si O O O Si O O O Si O O O O O Si O Si Si Si Si Si Si O O O O O Si Si O O O Si O O Si O Si Si O O Si O Si O O O O Si O O O O O Si O O O O Hf O O O O Hf O O Hf O Hf Hf O O O O O Hf O Hf O Hf O Hf Hf Hf O Hf O Hf O Hf O Hf O O Hf O O Hf O Hf O O O O O O Hf Hf Hf Hf O O O O Hf O O O O O O O O O Hf O O O O Pa O Pa B O B O O O O", "tags": "110101100111101110000000111110101111000111001001001010011001101110010001122221121222121211112112111212122211222112112211121112211222222211112212111111111111", "positions_angstrom": [[9.132, 3.433, 12.968], [10.315, 9.623, 14.348], [9.562, 9.841, 6.608], [0.313, 8.338, 12.077], [8.583, 8.67, 6.0], [10.018, 3.777, 11.659], [1.046, 2.302, 15.0], [3.155, 3.699, 8.163], [9.185, 4.072, 5.904], [2.56, 6.41, 10.874], [1.863, 4.731, 14.507], [1.125, 9.86, 9.935], [7.816, 8.349, 9.756], [2.905, 9.26, 7.896], [3.636, 9.334, 10.505], [6.127, 3.008, 10.426], [2.433, 9.017, 9.465], [1.441, 1.63, 7.599], [7.373, 2.01, 6.083], [2.531, 6.176, 7.613], [7.741, 3.559, 6.534], [5.068, 5.57, 7.893], [2.299, 7.861, 5.673], [6.284, 1.317, 8.354], [2.085, 3.174, 14.131], [1.374, 3.04, 9.928], [9.439, 8.375, 9.818], [3.55, 2.515, 14.619], [7.885, 9.149, 12.826], [8.574, 0.166, 7.625], [6.846, 7.97, 12.395], [7.752, 3.458, 8.19], [3.85, 8.773, 12.028], [7.067, 2.453, 9.229], [6.471, 2.669, 11.988], [8.088, 0.498, 10.908], [7.122, 0.737, 7.098], [2.515, 6.272, 5.996], [0.587, 4.054, 7.619], [3.134, 9.608, 13.195], [7.11, 1.129, 12.089], [3.648, 5.567, 10.018], [2.121, 0.061, 5.695], [1.067, 1.28, 6.03], [10.563, 8.181, 13.676], [4.037, 5.784, 5.519], [10.129, 0.573, 5.696], [1.96, 7.493, 9.827], [3.575, 5.255, 8.448], [0.416, 9.106, 7.12], [7.573, 3.675, 12.572], [7.108, 8.424, 6.699], [9.428, 1.884, 13.313], [5.492, 5.781, 6.333], [1.964, 9.177, 6.57], [7.288, 9.844, 10.129], [5.42, 8.706, 12.268], [1.657, 3.068, 8.335], [7.347, 8.009, 8.259], [1.093, 3.759, 11.351], [7.236, 7.371, 10.913], [6.373, 9.893, 6.54], [3.267, 7.207, 12.113], [1.49, 5.339, 11.382], [10.396, 9.246, 10.799], [0.985, 2.749, 5.321], [1.237, 5.369, 5.448], [8.338, 1.772, 9.958], [6.233, 7.219, 6.067], [6.572, 4.59, 6.007], [0.334, 4.105, 6.018], [6.826, 6.857, 13.56], [9.355, 1.178, 16.865], [2.427, 7.806, 20.706], [0.664, 2.872, 22.521], [4.176, 6.692, 20.993], [5.922, 5.286, 20.507], [0.6, 9.279, 18.244], [4.072, 1.252, 18.941], [7.68, 0.066, 22.458], [5.969, 10.245, 18.465], [4.172, 2.876, 22.519], [0.671, 0.064, 22.464], [4.17, 1.441, 20.994], [9.138, 6.445, 16.569], [0.676, 6.689, 20.999], [0.692, 2.301, 16.927], [7.668, 2.875, 22.517], [7.633, 1.259, 18.856], [9.56, 0.024, 11.361], [9.382, 7.157, 14.212], [0.677, 6.074, 18.887], [9.419, 4.025, 22.094], [10.248, 4.106, 16.947], [4.069, 2.489, 17.348], [2.415, 0.029, 20.509], [7.602, 7.312, 15.309], [4.401, 3.983, 18.607], [9.398, -0.209, 18.42], [2.418, 4.024, 22.094], [2.361, -0.296, 18.405], [5.92, 2.557, 20.699], [10.569, 5.624, 15.243], [4.169, 5.316, 22.46], [0.666, 1.439, 20.992], [4.182, 8.124, 22.521], [7.481, 2.312, 17.039], [0.719, 1.292, 18.814], [5.921, 4.026, 22.088], [7.676, 8.125, 22.519], [5.927, 7.809, 20.698], [5.993, 5.293, 18.404], [1.229, 7.148, 14.2], [9.419, 5.285, 20.513], [9.308, 5.416, 18.296], [4.689, 8.023, 15.055], [9.429, 9.277, 22.09], [9.43, 7.807, 20.706], [4.462, 5.242, 15.028], [7.546, 9.244, 15.532], [7.618, 6.45, 18.915], [0.681, 8.122, 22.526], [5.156, 0.832, 14.268], [2.571, 5.327, 18.378], [3.088, 6.757, 15.013], [7.672, 1.441, 20.988], [5.929, 9.274, 22.089], [5.764, 1.171, 17.031], [2.4, 8.745, 15.844], [5.924, 0.032, 20.507], [7.667, 5.318, 22.466], [7.676, 6.692, 20.993], [4.173, 0.066, 22.462], [2.417, 2.553, 20.709], [9.425, 0.032, 20.503], [2.412, 5.281, 20.511], [7.553, 1.922, 15.118], [6.321, 5.954, 16.375], [4.246, 6.463, 18.82], [2.567, 0.951, 16.811], [0.67, 5.314, 22.471], [2.428, 9.275, 22.094], [7.686, 9.266, 18.284], [9.418, 2.559, 20.701], [2.171, 6.179, 16.641], [2.264, 3.484, 17.49], [8.445, 0.261, 14.236], [1.924, 2.984, 12.523], [3.828, 9.91, 15.268], [5.487, 4.954, 15.805], [5.684, 3.694, 16.408], [4.65, 2.029, 13.893], [7.708, 4.017, 18.128], [4.22, 9.411, 17.872], [5.111, 2.759, 12.844], [9.499, 4.416, 14.192]]}, "run_times": ["melt and quench of 2 cells with the learned potential PET-MAD, 64 runs (156 atoms): 2,902 to 4,770 s each on 4 vCPUs (AMD EPYC).", "r²SCAN relaxation, 127 runs (156 atoms): 248 to 3,036 s each on 16 vCPUs (AMD EPYC, Intel Xeon).", "HSE06 single point, 4 runs (156 atoms): 382 to 562 s each on 16 vCPUs (AMD EPYC)."]}